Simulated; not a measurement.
{"title": "Diffusion of K through Ti₅Si₃, by Ti vacancies", "series": ["Guests in Ti₅Si₃, on the Ti site", "K in silicides, on a metal's site"], "method": "Plane-wave PAW DFT in our DFT code, in a neutral periodic cell of the ideal crystal, of fixed size, at 0 K, with no zero-point energy or spin–orbit coupling. The learned potential PET-OMat-S 1.0 proposed starting structures, and gives none of the values. r²SCAN relaxed them with quicker settings: a 2×2×2 k-mesh, a smearing of 0.2 eV, coarser grids, larger cores for a host's late metals, and plane waves that fade out around 390 eV. r²SCAN's energies are single points at those structures, on a 5×5×5 mesh (interpolated from a coarser one) with that cutoff at 390 eV and a search for lower electronic and magnetic states, and are extrapolated from a smearing of 0.1 eV to none. PBEsol, RPBE and optB86b-vdW gave single points on the coarse mesh, with spin only where r²SCAN has moments and with those structures stretched to each one's own lattice, and take r²SCAN's correction for the mesh.", "search": "The potential found 25 forms and tried 107 paths between them. r²SCAN then made 19 relaxations, screened the saddles that could matter by single points, and made 11 climbing-image elastic bands, from bent starts. No saddle's vibrations were calculated. The search allows one vacancy, within 5.7 Å of the guest, and at most one host atom on a wrong site, so it leaves out clusters of vacancies. This is diffusion through the perfect lattice, while in a real film grain boundaries are often much faster.", "definitions": "The migration barrier is the highest saddle of the lowest path found on which the guest can travel without end, over the defect's lowest form. The pair has to travel as a whole, so the vacancy must also get round the guest, or leave it and come back. A binding energy is positive where the two attract. The activation energies are the highest saddle over the lone guest on its site, with and without the cost of making the vacancy, and hold at low temperature while few guests are paired. But where a vacancy costs less than the binding energy, most guests on these sites are paired in equilibrium, so the one with equilibrium vacancies counts from the pair, and equals the migration barrier. Clusters aren't allowed for. A guest that prefers another sort of site has to pay that difference too. A removed host atom goes to a reservoir at either of two limits. Each is where the host meets that pure element (hexagonal close-packed Ti; diamond-cubic Si) or, if that comes first, where the other element's vacancies cost nothing. Each method has its own limits, which are named as in r²SCAN. These are outer bounds, which ignore antisites, the host's other compounds and any that the guest would form. A relaxation volume is by how much the defect would swell the crystal at a fixed shape (which the bulk modulus also assumes), and directions are on the conventional cell's three axes.", "known_errors": "Against measurements, the main method's activation energies with equilibrium vacancies, taken at a pure element's chemical potential or midway between the two and not at these records' narrower limits, were 51% off on average (2.25 eV, and at worst 101% too high, for Mo in MoSi₂) for 10 cases in TiC, ZrC, NbC, NiAl, MoSi₂, TiSi₂, CoSi₂ and TiN, and 9 were too high. That misses our mark for the values. The other functionals erred alike. The cell's size and the search's limits explain a part. The rest, which wasn't tested, is probably that real samples are off stoichiometry, and diffuse by clusters of defects or along boundaries. So diffusion in a real film may be many decades faster. The barrier wasn't checked apart from the other terms. In tests, a final mesh 1.6 times as dense moved 9 barriers by 0.01 eV on average (0.4% of their size, and 0.03 eV at most), and 21 vacancies' formation energies by 0.03 eV on average (1.4% of their size, and 0.13 eV at most). Cells of twice the size moved 14 barriers by 0.09 eV on average (3.0% of their size, and 0.39 eV at most), and 12 vacancies' formation energies by 0.07 eV on average (2.3% of their size, and 0.29 eV at most). VASP in our DFT code's place moved 7 barriers by 0.01 eV on average (0.3% of their size, and 0.02 eV at most), and 4 vacancies' formation energies by 0.01 eV on average (0.3% of their size, and 0.02 eV at most). The search can miss a lower path or form. Of 53 routes that a test searched again, twice as hard and with other potentials, 4 ended with a saddle or a resting form over 0.1 eV lower, and 2 with one that much higher, by up to 23% of the barrier. Binding energies are less sure in proportion. The denser mesh moved 7 of them by 0.03 eV on average (9% of their size, and 0.06 eV at most), and the larger cells moved 10 by 0.04 eV (10%, and 0.14 eV at most).", "host": {"name": "Ti₅Si₃", "structure": "Mn₅Si₃ type", "space_group": "P6_3/mcm (193)", "r²SCAN lattice constants, Å": [7.444, 7.444, 5.113], "r²SCAN bulk modulus, GPa": 148, "supercell": "144 sites, at least 12.89 Å from their images", "formation energy, eV per atom": {"r²SCAN": -0.81, "PBEsol": -0.84, "RPBE": -0.75, "optB86b-vdW": -0.78}, "r²SCAN chemical potentials, in eV from the pure elements'": {"Ti-rich": {"Ti": 0.0, "Si": -2.17}, "Si-rich": {"Ti": -1.3, "Si": 0.0}}}, "values": {"migration barrier, eV": {"r²SCAN": 2.98, "PBEsol": 2.84, "RPBE": 2.71, "optB86b-vdW": 2.82}, "vacancy's formation energy, eV": {"against pure Ti": {"r²SCAN": 2.87, "PBEsol": 3.0, "RPBE": 2.67, "optB86b-vdW": 2.82}, "Ti-rich": {"r²SCAN": 2.87, "PBEsol": 3.0, "RPBE": 2.67, "optB86b-vdW": 2.82}, "Si-rich": {"r²SCAN": 1.56, "PBEsol": 1.66, "RPBE": 1.47, "optB86b-vdW": 1.58}}, "activation energy with equilibrium vacancies, eV": {"Ti-rich": {"r²SCAN": 5.31, "PBEsol": 5.36, "RPBE": 4.89, "optB86b-vdW": 5.16}, "Si-rich": {"r²SCAN": 4.0, "PBEsol": 4.02, "RPBE": 3.69, "optB86b-vdW": 3.92}}, "binding energy of the lowest pair, eV": {"r²SCAN": 0.54, "PBEsol": 0.47, "RPBE": 0.49, "optB86b-vdW": 0.48}, "activation energy at a fixed concentration of vacancies, eV": {"r²SCAN": 2.44, "PBEsol": 2.36, "RPBE": 2.22, "optB86b-vdW": 2.34}, "the path's highest hop that moves the guest": {"in which": "an atom of Ti moves 3.2 Å and the guest moves 1.41 Å", "its top over the lowest pair, eV": {"r²SCAN": 2.98, "PBEsol": 2.84, "RPBE": 2.75, "optB86b-vdW": 2.82}}, "directions": "That barrier is for travel along [0 0 1] or any equivalent. A vacancy that goes further than 5.7 Å from the guest wasn't tried, and might open more directions at that barrier.", "migration barrier in all three dimensions (an upper bound), eV": {"r²SCAN": 4.15, "PBEsol": 3.99, "RPBE": 3.91, "optB86b-vdW": 3.97}, "agreement": "r²SCAN, PBEsol, RPBE and optB86b-vdW put the migration barrier from 2.71 to 2.98 eV, a spread of 9% of r²SCAN's value."}, "rates": {"about": "Each is log₁₀ of a rate in s⁻¹, as ν exp(−E/kT) with that functional's energy. ν is 4.7 THz, the frequency in a sine-shaped well of the limiting hop's r²SCAN height, length and mass. That leaves out the entropy and the number of equivalent hops, which can add two or more decades, and an error of 0.1 eV is 0.75 decades at 400 °C.", "one pair's passages over the highest saddle": {"100 °C": {"r²SCAN": -27.6, "PBEsol": -25.6, "RPBE": -23.9, "optB86b-vdW": -25.4}, "400 °C": {"r²SCAN": -9.7, "PBEsol": -8.6, "RPBE": -7.6, "optB86b-vdW": -8.4}, "800 °C": {"r²SCAN": -1.3, "PBEsol": -0.6, "RPBE": -0.0, "optB86b-vdW": -0.6}}}, "the lowest form, in r²SCAN": {"form": "The guest lies off the sites, 1.65 Å from the nearest. Empty sites: Ti (1.6 Å from the guest), Ti (1.7 Å from the guest).", "guest's nearest atoms' distances, Å": {"Ti": [2.68, 3.08, 3.08, 3.45, 3.45, 3.45, 3.45], "Si": [2.71, 3.2, 3.21]}, "guest's moment, μB": -0.05, "relaxation volume, Å³": 12.9, "atoms around the guest (x y z from it, Å)": "Ti 1.34 2.32 0.00; Si -1.35 -2.35 0.00; Ti -0.67 -1.17 2.76; Ti -0.67 -1.17 -2.76; Si -1.17 2.98 0.00; Si 3.17 0.47 0.00; Ti -0.63 2.12 2.65; Ti -0.63 2.12 -2.65; Ti 2.16 0.51 2.65; Ti 2.16 0.51 -2.65"}, "the highest saddle, in r²SCAN": {"on a hop in which": "an atom of Ti moves 3.2 Å and the guest moves 1.41 Å", "guest's nearest atoms' distances, Å": {"Ti": [2.64, 2.93, 2.94, 3.14, 3.23, 3.29, 3.42], "Si": [2.74, 2.81, 3.18, 3.19, 3.24]}, "guest's moment, μB": 0.0, "relaxation volume, Å³": 15.9, "atoms around the guest (x y z from it, Å)": "Ti 2.08 0.17 1.61; Si -2.27 -1.53 -0.09; Si 2.43 1.33 -0.52; Ti 0.33 2.90 -0.17; Ti -2.70 1.14 -0.09; Ti -1.66 -0.50 2.62; Si 0.79 -1.36 -2.77; Si 1.61 -2.75 0.03; Ti -1.64 -0.47 -2.74; Si 0.74 -1.55 2.75; Ti 1.18 1.20 -2.82; Ti 3.01 -1.01 -1.27; Ti -0.63 -3.12 -1.36; Ti -0.67 -3.17 1.23"}, "path": {"about": "Energies here are r²SCAN's with the quicker settings, over form A, which is the lowest with the final ones. These hops can be repeated without end, and each round advances the guest by 2.56 Å along [0 0 1] on average.", "forms": {"A": {"energy, eV": 0.0, "form": "The guest lies off the sites, 1.65 Å from the nearest. Empty sites: Ti (1.6 Å from the guest), Ti (1.7 Å from the guest)."}, "B": {"energy, eV": 0.38, "form": "The guest is on a site of Ti, 0.34 Å from its centre. Empty site: Ti (3.2 Å from the guest)."}, "C": {"energy, eV": 0.42, "form": "The guest lies off the sites, 1.68 Å from the nearest. Empty sites: Ti (1.7 Å from the guest), Ti (1.7 Å from the guest)."}}, "hops": [{"from": "B", "to": "C", "in which": "an atom of Ti moves 3.2 Å and the guest moves 1.41 Å", "top, eV": 2.98}, {"from": "C", "to": "B", "in which": "an atom of Ti moves 3.2 Å and the guest moves 1.41 Å", "top, eV": 2.98}, {"from": "B", "to": "B", "in which": "an atom of Ti moves 2.31 Å", "top, eV": 1.79}]}, "run_times": ["r²SCAN relaxation of the perfect supercell, in our DFT code (144 atoms): 132 s on 16 vCPUs (AMD EPYC).", "r²SCAN single points at the full cutoff, on the fine mesh with a search for lower electronic states, and on the coarse mesh, in our DFT code, 2 runs (143 to 144 atoms): 1,320 to 3,251 s each on 32 vCPUs (AMD EPYC).", "single points in PBEsol, RPBE, optB86b-vdW, in our DFT code, 2 runs (143 to 144 atoms): 230 to 1,981 s each on 8 vCPUs (AMD EPYC).", "relaxations of a reference crystal or molecule in each functional, in our DFT code, 8 runs (2 to 16 atoms): 5 to 34 s each on 8 vCPUs (AMD EPYC).", "a search for forms and paths with the learned potential PET-OMat-S 1.0, which only proposes structures (143 atoms): 1,209 s on 8 vCPUs (AMD EPYC).", "a stretch of the search for the lowest path, which is many r²SCAN relaxations and elastic bands, in our DFT code (143 atoms): 376 s on one H100.", "r²SCAN single points at the full cutoff, on the fine mesh with a search for lower electronic states, and on the coarse mesh, in our DFT code, 5 runs (143 to 144 atoms): 70 to 285 s each on one H100.", "single points in PBEsol, RPBE, optB86b-vdW, in our DFT code, 2 runs (143 to 144 atoms): 11 to 129 s each on one H100.", "a search for single sites' forms with the learned potential PET-OMat-S 1.0, which only proposes structures, 2 runs (143 to 144 atoms): 124 to 348 s each on 4 vCPUs (AMD EPYC, Intel Xeon).", "r²SCAN relaxations of one site, in our DFT code, 2 runs (143 to 144 atoms): 350 to 1,267 s each on 8 vCPUs (AMD EPYC, AMD EPYC 9755)."]}